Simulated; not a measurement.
{"formula": "Na3Tb2YTe6", "space_group": "C2/m", "property": "relaxed structure and formation energy", "method": {"name": "r²SCAN+rVV10", "program": "our DFT code"}, "notes": ["A learned potential took the relaxation's first steps, and DFT finished it. No distortion of lower symmetry was looked for, except any that an order of spins or orbitals brings, so the crystal may be unstable against one.", "The values with spin–orbit coupling rest on a further run, with no atom moved. All the others leave it out. In our tests on six compounds, our DFT code and VASP differed by 0.01 eV per atom on average in the coupling's effect on the formation energy.", "The hull is built from a list of measured and predicted phases of these elements, in the same method. Most of those were relaxed by a learned potential and then loosely by DFT, which in a few left the potential's cell as it was.", "A label such as Na1 counts that element's sites, in the structure's order.", "The formation energy is relative to bcc Na, hcp Tb (taken without spin, though weak 5d moments would lower that metal by about 20 meV per atom in r²SCAN with 4f frozen), hcp Y (ferromagnetic in r²SCAN+rVV10, unlike the real metal; the moments lower that metal by about 40 meV per Y atom) and trigonal Te.", "Our list of phases has no other structure of this formula, so none was compared.", "Tb is calculated as trivalent, with its 4f electrons held in the core, so their moment and levels are left out. Its PAW file is pslibrary's, regenerated with an added f projector that was set by agreement with VASP.", "Holding 4f in the core leaves false steps in formation energy from one lanthanide to the next. The energy above the hull mostly cancels these steps. A frozen 4f shell overstates the lanthanides' contraction. In our r²SCAN tests against measured cells, insulators' volumes were typically 2% too large with Pr or Nd and 1 to 2% too small with Dy to Tm, against 0.5% too large with Y, La or Lu.", "The gap in r²SCAN+rVV10 is typically 20 to 30% too narrow, by our tests.", "With spin–orbit coupling a gap in r²SCAN+rVV10 is usually too narrow, so it needn't be nearer the real one than the gap without.", "Its values with spin–orbit coupling are our DFT code's without it, plus the changes that VASP finds in r²SCAN, since our DFT code can't add it with our PAW files that hold 4f electrons in the core."], "values": {"formation_energy_eV_per_atom": -1.576, "energy_above_hull_meV_per_atom": 0, "band_gap_eV": 1.43, "gap_is_direct": false, "least_direct_gap_eV": 2.05, "density_g_per_cm3": 5.51, "volume_Å3_per_atom": 31.15, "magnetic_order_without_4f_moments": "none", "formation_energy_with_spin_orbit_eV_per_atom": -1.562, "band_gap_with_spin_orbit_eV": 1.14, "least_direct_gap_with_spin_orbit_eV": 1.92, "dimensions_of_bonding": 3, "is_polar": false, "nearest_neighbours_Å": {"Y–Te": 3.08, "Tb–Te": 3.09, "Na–Te": 3.21}, "neighbours": {"Na1": "6 Te at 3.21 Å [NaTe₆ octahedron, angles 86 to 94°]", "Na2": "6 Te at 3.21 Å [NaTe₆ octahedron, angles 86 to 93°]", "Tb": "6 Te at 3.09 Å [TbTe₆ octahedron]", "Y": "6 Te at 3.08 Å [YTe₆ octahedron]", "Te1": "1 Y at 3.08 Å, 2 Tb at 3.09 Å and 3 Na at 3.21 Å", "Te2": "1 Y at 3.08 Å, 2 Tb at 3.09 Å and 3 Na at 3.21 Å"}, "lowest_mixture_of_other_formulas": [{"formula": "NaTbTe2", "space_group": "R-3m", "share_of_atoms": 0.667, "formation_energy_eV_per_atom": -1.575, "structure_is_by_analogy": true}, {"formula": "NaYTe2", "space_group": "R-3m", "share_of_atoms": 0.333, "formation_energy_eV_per_atom": -1.577, "structure_is_by_analogy": true}], "energy_above_that_mixture_meV_per_atom": 0}, "structure": {"cell": {"a": 7.623, "b": 13.201, "c": 7.851, "beta": 108.88}, "sites": [["Na", "2a", 0, 0, 0], ["Na", "4g", 0, 0.3332, 0], ["Tb", "4h", 0, 0.1666, 0.5], ["Y", "2d", 0, 0.5, 0.5], ["Te", "4i", 0.2459, 0, 0.7362], ["Te", "8j", 0.2452, 0.3336, 0.7361]], "relaxed_in": "r²SCAN+rVV10", "before_relaxation": {"source": "a calculated one from the Alexandria database", "space_group": "C2/m", "cell": {"a": 7.687, "b": 13.315, "c": 7.989, "beta": 108.71}, "sites": [["Na", "2a", 0, 0, 0], ["Na", "4g", 0, 0.3329, 0], ["Tb", "4h", 0, 0.1666, 0.5], ["Y", "2d", 0, 0.5, 0.5], ["Te", "4i", 0.245, 0, 0.7329], ["Te", "8j", 0.2439, 0.3337, 0.7327]]}}, "notes_on_the_results": {"notes": ["Through its 6 Te, each Na shares edges with 6 Na, 4 Tb and 2 Y, and corners with 4 Tb and 2 Y. Through its 6 Te, Tb shares edges with 6 Na, 3 Tb and 3 Y, and corners with 6 Na. Through its 6 Te, Y shares edges with 6 Na and 6 Tb, and corners with 6 Na.", "No moments survive from a start with parallel spins.", "The band gap is indirect, from Γ to the zone-boundary point k = (0, 1, 0). The least direct gap lies at a point near k = (0.01, 0.8, 0). Here k is in the reciprocal axes of the conventional cell.", "In VASP's r²SCAN, the gap with spin–orbit coupling is 1.17 eV, against 1.47 eV without it. Its band edges weren't searched for again with spin–orbit coupling, so its gap with that may be too wide."], "on_the_method": {"known_error": "On compounds with a large volume per atom in our tests, it missed measured formation enthalpies by 0.06 eV per atom and volumes by 1.7% on average. Its competing phases and elements may have used any of our builds. Put on one zero, their energies agreed within 0.13 meV per atom in nine of ten, but about one magnetic run in fifty ended in another state."}}, "run_times": {"relaxation_and_ground_state": ["The learned potential PET-OMat, first guess at the structure, which DFT may not use (12 atoms): 12 s on 4 vCPUs (AMD EPYC).", "Our DFT code, r²SCAN+rVV10 single point (12 atoms, 3×3×3 k-mesh, spin-polarised): 34 s on 4 vCPUs (Intel Xeon).", "Our DFT code, r²SCAN+rVV10 single point (12 atoms, 96 k-points): 10 s on 16 vCPUs (Intel Xeon).", "Our DFT code, r²SCAN+rVV10 relaxation (12 atoms, 3×3×3 k-mesh, 5 steps): 11 s on 16 vCPUs (Intel Xeon).", "Our DFT code, r²SCAN+rVV10 single point with band energies, 3 runs (12 atoms, 3×3×3 k-mesh): from 10 s (bands at 48 k-points) to 12 s (bands at 72 k-points) on 16 vCPUs (Intel Xeon), summing to 32 s."]}}